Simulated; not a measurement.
{"subject": "Segregation of Mg to the coincidence interface of Ir(111) with bcc Ta(110)", "series": ["Guests at the coincidence interface of Ir(111) with bcc Ta(110), in which the guest changes", "Mg at the interfaces of Ir (fcc), in which the other material or the faces that meet changes"], "method": "Plane-wave PAW r²SCAN, at a cutoff of 570 eV, with no spin–orbit coupling, zero-point energy or entropy. The periodic cell has 112 sites and one guest for every 0.77 nm² of the interface, 8.2 Å from its images. Its size is fixed, and its second interface, whose atoms are held, is 13.4 Å away across the Ir. The learned potential PET-MAD proposed forms at the interface from 27 starts. r²SCAN relaxed 7 of those forms, mostly the likeliest to be lowest. The perfect crystal, in a cell of 108 sites, was searched likewise. The starts had the guest both on sites and in holes, and an atom that it replaces goes to the perfect crystal. A guest beside a vacancy wasn't tried, and a large one may lie lower there. Nor was it tried on the sites of the Ta or inside that, where it may lie lower. Relaxations ran to 0.015 eV/Å, looser than the program's default, on 5 k-points with a Gaussian smearing of 0.25 eV. Each energy is a single point on 33 k-points, at a smearing of 0.15 eV, with a search for lower electronic states, extrapolated to no smearing. In those the program solves a few k-points and interpolates to the rest, which isn't its default, and the search's trials take a coarser mesh. The other cells' meshes are about as dense. The other methods are such single points on r²SCAN's lowest structures, scaled to their own volume of Ir: PBEsol (330 eV, lengths × 0.9959) and RPBE (330 eV, lengths × 1.011). Neighbours are an element's atoms up to 1.25 times as far as its nearest. A segregation energy is a form's energy less that of the guest's lowest form in the perfect crystal, so a negative one means that the interface binds it. Whether the guest would dissolve or precipitate isn't tested.", "known_errors": "In our tests on 6 cases at interfaces, twice the area moved the lowest segregation energy by 0.04 eV on average (8% of the mean size, and at most 0.11 eV), and the change in the work of separation by 0.07 eV on average (8% of the mean size, and at most 0.18 eV). Harder searches on other potentials found a form over 0.05 eV lower, in the bulk or at the interface, in none of 20 random cases, and on the faces in 4 of 20. None of those tests had a compound wire or SiO2. ", "lab_check": "Too few measurements could be compared to pass or fail our segregation energies at interfaces. Against the only one, a loosely measured enthalpy at Al's interface with Al₂O₃, r²SCAN bound the guest too weakly, by 57% of the measured size.", "clean_interface": {"method": "r²SCAN", "surface_cells_of_wire_and_partner": [6, 5], "angle_between_their_shortest_lattice_vectors_deg": 19.5, "wire_strain_percent": 0, "partner_principal_strains_percent": [0.8, -1.3], "wire_thickness_A": 13.4, "partner_thickness_A": 9.3, "wire_atoms_in_a_full_layer": 12, "wire_atoms_added_at_the_interface": 0, "wires_outer_layers": [{"atoms": 12, "spacing_from_the_partners_first_layer_A": 2.3}], "pairs_across_the_interface": {"Ir-Ta": {"shortest_A": 2.51, "within_3.73_A": {"pairs_per_nm2": 52.1, "mean_A": 3.0}}}, "work_of_separation_J_m2": 5.7, "work_of_parting_one_layer_within_the_wire_J_m2": 3.67, "found_by": "learned potentials' searches over translations and the number of the wire's atoms, with the lowest forms relaxed in r²SCAN. The orientation and termination were chosen, and the interface was kept sharp."}, "in_the_perfect_crystal": [{"form": "in place of Ir", "r²SCAN": {"site_without_the_guest": {"neighbours": "12 Ir at a mean 2.72 Å", "Voronoi_volume_A3": 14.2}, "guest_to_neighbours_A": {"Ir": [2.73, 2.73, 2.73, 2.73, 2.73, 2.73, 2.73, 2.73, 2.73, 2.73, 2.73, 2.73]}, "guest_Voronoi_volume_A3": 14.4, "largest_move_of_the_host_A": 0.02, "guest_Bader_charge_e": 1.64}}], "at_the_interface": [{"form": "in place of Ir, 3.4 Å from the plane", "such_places_per_nm2": 2.6, "r²SCAN": {"site_without_the_guest": {"neighbours": "12 Ir at a mean 2.73 Å", "Voronoi_volume_A3": 14.4}, "guest_to_neighbours_A": {"Ir": [2.71, 2.71, 2.73, 2.73, 2.73, 2.74, 2.75, 2.78, 2.79, 2.8, 2.8, 2.8]}, "guest_Voronoi_volume_A3": 14.8, "largest_move_of_the_host_A": 0.09, "guest_Bader_charge_e": 1.64, "segregation_energy_eV": -0.11}}, {"form": "in place of Ir, 3.4 Å from the plane (the tightest site)", "such_places_per_nm2": 2.6, "r²SCAN": {"site_without_the_guest": {"neighbours": "12 Ir at a mean 2.72 Å", "Voronoi_volume_A3": 14.2}, "guest_to_neighbours_A": {"Ir": [2.66, 2.68, 2.7, 2.71, 2.73, 2.74, 2.75, 2.77, 2.77, 2.77, 2.78, 2.86]}, "guest_Voronoi_volume_A3": 14.6, "largest_move_of_the_host_A": 0.13, "guest_Bader_charge_e": 1.64, "segregation_energy_eV": -0.09}}, {"form": "in place of Ir, 3.4 Å from the plane", "such_places_per_nm2": 2.6, "r²SCAN": {"site_without_the_guest": {"neighbours": "12 Ir at a mean 2.73 Å", "Voronoi_volume_A3": 14.3}, "guest_to_neighbours_A": {"Ir": [2.71, 2.71, 2.72, 2.74, 2.74, 2.75, 2.75, 2.76, 2.76, 2.77, 2.77, 2.79]}, "guest_Voronoi_volume_A3": 14.7, "largest_move_of_the_host_A": 0.07, "guest_Bader_charge_e": 1.64, "segregation_energy_eV": -0.04}}, {"form": "in place of Ir, 3.4 Å from the plane", "such_places_per_nm2": 2.6, "r²SCAN": {"site_without_the_guest": {"neighbours": "12 Ir at a mean 2.72 Å", "Voronoi_volume_A3": 14.2}, "guest_to_neighbours_A": {"Ir": [2.7, 2.71, 2.72, 2.72, 2.73, 2.73, 2.73, 2.73, 2.75, 2.75, 2.78, 2.79]}, "guest_Voronoi_volume_A3": 14.5, "largest_move_of_the_host_A": 0.1, "guest_Bader_charge_e": 1.64, "segregation_energy_eV": 0.05}}, {"form": "in place of Ir, 3.4 Å from the plane", "such_places_per_nm2": 2.6, "r²SCAN": {"site_without_the_guest": {"neighbours": "12 Ir at a mean 2.73 Å", "Voronoi_volume_A3": 14.4}, "guest_to_neighbours_A": {"Ir": [2.69, 2.7, 2.74, 2.74, 2.74, 2.75, 2.77, 2.77, 2.77, 2.79, 2.81, 2.83]}, "guest_Voronoi_volume_A3": 14.8, "largest_move_of_the_host_A": 0.1, "guest_Bader_charge_e": 1.64, "segregation_energy_eV": 0.06}}, {"form": "in place of Ir, 3.4 Å from the plane", "such_places_per_nm2": 2.6, "r²SCAN": {"site_without_the_guest": {"neighbours": "12 Ir at a mean 2.72 Å", "Voronoi_volume_A3": 14.3}, "guest_to_neighbours_A": {"Ir": [2.69, 2.7, 2.7, 2.72, 2.73, 2.73, 2.73, 2.74, 2.77, 2.78, 2.78, 2.85]}, "guest_Voronoi_volume_A3": 14.6, "largest_move_of_the_host_A": 0.09, "guest_Bader_charge_e": 1.64, "segregation_energy_eV": 0.1}}, {"form": "in place of Ir, 1.1 Å from the plane (the roomiest site)", "such_places_per_nm2": 2.6, "r²SCAN": {"site_without_the_guest": {"neighbours": "1 Ta at a mean 2.51 Å and 9 Ir at a mean 2.75 Å", "Voronoi_volume_A3": 15.2}, "guest_to_neighbours_A": {"Ir": [2.59, 2.68, 2.69, 2.69, 2.7, 2.72, 2.75, 2.77, 2.86], "Ta": [2.71]}, "guest_Voronoi_volume_A3": 15.3, "largest_move_of_the_host_A": 0.11, "guest_Bader_charge_e": 1.61, "segregation_energy_eV": 0.92}}], "lowest_form": {"segregation_energy_eV": {"r²SCAN": -0.11, "PBEsol": -0.12, "RPBE": -0.12}, "agreement": "The methods agree on the sign. In r²SCAN, PBEsol and RPBE the interface binds the guest. They span 0.01 eV, or 8% of the largest."}, "cohesion": {"method": "The cell is parted between its two materials by 13 Å of vacuum, with a dipole correction, and relaxed. The change in the work of separation is the guest's energy on the faces less that in its lowest form at the interface (Rice and Wang's measure), so a positive one strengthens it and a negative one embrittles it. This is ideal brittle parting, with no plasticity, and it matters only as far as the guest gathers there. r²SCAN relaxed 3 of the potential's forms on the faces. The two materials stay joined at the cell's second interface.", "lab_check": "This sort missed its lab check, of the sign of a guest's effect on adhesion. With the guest in the lowest form that counted on either face, r²SCAN (in some cases r²SCAN+rVV10) had the right sign in 12 of 13 cases where it lowers a measured adhesion, and in 6 of 11 where it raises one (3 of 11 before we found values on oxides' faces unsound, and stopped counting them). With the guest kept on the wire's face those were 9 of 13 and 9 of 11. Most of the measurements are loose, and a bare face can be far more reactive than a real one.", "doubts": ["Some of these results are doubtful; see the notes after them."], "with_the_guest_on_the_face_of_the_wire": {"form": "in place of Ir, 0.5 Å beyond the outermost plane of the face of Ir", "r²SCAN": {"site_without_the_guest": {"neighbours": "9 Ir at a mean 2.71 Å"}, "guest_off_that_site_A": 0.5, "guest_to_neighbours_A": {"Ir": [2.8, 2.81, 2.81, 2.81, 2.82, 2.83, 3.04, 3.05, 3.06]}, "largest_move_of_the_host_A": 0.07, "guest_Bader_charge_e": 1.6, "change_in_work_function_eV": -0.27, "segregation_energy_eV": -0.8}, "change_in_work_of_separation_eV_per_guest": {"r²SCAN": -0.69, "PBEsol": -0.8, "RPBE": -0.6}}, "with_the_guest_on_the_face_of_the_other_material": {"form": "added, 2.3 Å beyond the outermost plane of the face of Ta", "r²SCAN": {"guest_to_neighbours_A": {"Ta": [2.88, 2.89, 3.23, 3.23]}, "largest_move_of_the_host_A": 0.06, "guest_Bader_charge_e": 1.0, "change_in_work_function_eV": -1.01}}, "notes_on_the_results": {"doubts": ["The clean Ir parts more easily within itself, so this isn't where the joint would break, and its own atoms may also gain by staying on the other face."]}}, "structure": {"about": "The lowest form at the interface, relaxed in r²SCAN, in Å, from the guest outwards. The interface is normal to z.", "cell": [[-4.078, 7.063, 0.0], [-6.797, -7.063, 0.0], [-0.947, -0.616, 22.764]], "atoms": "Mg 0.00 0.00 0.00; Ir 1.42 2.30 -0.11; Ir -1.32 2.37 -0.10; Ir 1.27 -0.76 2.29; Ir 1.39 -2.35 -0.09; Ir -2.73 -0.04 -0.06; Ir -1.31 -2.40 -0.10; Ir -1.32 0.76 -2.29; Ir 2.78 -0.02 -0.07; Ir -1.41 -0.87 2.25; Ir 0.01 1.63 2.27; Ir 0.04 -1.58 -2.30; Ir 1.40 0.75 -2.31; Ir -2.62 1.53 2.17; Ir 0.06 -3.20 2.08; Ir 2.78 1.52 2.17; Ir 0.04 3.10 -2.29; Ir -2.66 -1.58 -2.29; Ir 2.75 -1.59 -2.29; Ta -0.71 0.24 4.49; Ir 1.42 3.85 2.09; Ir -2.70 -3.09 2.14; Ir 0.05 4.67 -0.10; Ir 4.05 -0.85 2.19; Ir -4.05 -2.35 -0.09; Ir -4.03 0.76 -2.30; Ir -1.33 3.99 2.15; Ir -1.31 -3.95 -2.30; Ir 0.07 -4.76 -0.10; Ir 2.76 3.12 -2.30; Ir 0.04 1.54 -4.51; Ir 4.10 0.76 -2.30; Ir -1.32 -0.81 -4.51; Ir 1.40 -3.94 -2.29; Ir -4.14 -0.77 2.26; Ir 1.40 -0.82 -4.51; Ta 1.65 1.69 4.48; Ta -0.24 -2.51 4.48; Ta 2.33 -1.23 4.51; Ir -5.43 0.00 -0.08; Ir -2.69 -4.72 -0.09; Ir -2.69 1.55 -4.52; Ir 0.04 -3.15 -4.52; Ir 2.76 1.55 -4.52; Ta -1.30 2.97 4.48; Ta -3.11 -1.23 4.51; Ir -1.35 -5.47 2.21; Ta -3.80 1.68 4.45; Ir 1.40 5.48 -2.30; Ir -4.03 -0.81 -4.51; Ir -1.31 3.90 -4.51; Ir -2.66 -3.16 -4.51; Ir 1.40 3.91 -4.51; Ir 4.12 -0.81 -4.51; Ta 1.11 4.56 4.48; Ta 4.72 0.24 4.47; Ta -2.66 -4.09 4.47; Ir 0.05 -0.04 -6.72; Ta 0.76 -0.47 6.85; Ir -1.32 2.31 -6.72; Ta 0.19 2.35 6.83; Ir -2.70 -0.01 -6.71; Ir 1.38 2.36 -6.70; Ir 2.74 -0.01 -6.71; Ir -1.32 -5.52 -4.51; Ta -2.27 0.95 6.83; Ir -1.30 -2.37 -6.75; Ir 1.43 -2.40 -6.73; Ta -1.70 -1.89 6.83; Ta 3.18 0.95 6.82; Ta 1.28 -3.29 6.80; Ir 0.03 -4.70 -6.69; Ir 4.11 2.30 -6.71; Ta 2.64 3.77 6.80; Ir 0.06 4.69 -6.75; Ta -4.68 -0.47 6.84; Ta -1.16 -4.71 6.82; Ta -0.34 5.17 6.84; Ir 2.79 4.67 -6.72; Ir 5.49 -0.05 -6.72; Ir 1.37 0.83 -8.91; Ir -1.32 0.68 -8.96; Ir 0.15 -1.62 -9.05; Ta -0.76 0.24 9.17; Ta 1.68 1.66 9.14; Ta 2.22 -1.16 9.13; Ta -0.23 -2.58 9.12; Ir -2.62 -1.55 -9.00; Ir -0.01 3.14 -9.00; Ir 2.82 -1.55 -9.00; Ta -1.30 3.06 9.14; Ta -3.22 -1.16 9.13; Ir -4.07 0.83 -8.91; Ir 4.12 0.68 -8.96; Ir -1.37 -3.92 -9.00; Ir 2.79 3.07 -9.01; Ir 1.43 -3.99 -9.01; Ta -3.76 1.66 9.13; Ta 1.13 4.48 9.12; Ta 4.68 0.24 9.16; Ta -2.65 -4.00 9.13; Ir 1.51 5.44 -9.05; Ta 1.71 0.07 -11.28; Ta -0.87 -1.20 -11.31; Ta -1.31 1.66 -11.28; Ta 1.18 2.95 -11.27; Ta 2.19 -2.68 -11.27; Ta -3.73 0.07 -11.28; Ta -0.18 -4.11 -11.27; Ta -3.24 -2.68 -11.27; Ta 4.13 1.66 -11.28; Ta 0.49 5.87 -11.31"}, "run_times": ["relaxations with the learned potential PET-MAD, which propose the guest's sites, 3 runs (108 to 112 atoms): 85 to 190 s each on 16 vCPUs (AMD EPYC).", "r²SCAN relaxation, 12 runs (108 to 112 atoms): 135 to 947 s each on 8 vCPUs (AMD EPYC, AMD EPYC 9755).", "r²SCAN single point, with a search for lower electronic states, in the DFT code, 10 runs (108 to 112 atoms): 302 to 1,648 s each on 16 vCPUs (AMD EPYC, AMD EPYC 9755, Intel Xeon).", "PBEsol stresses of the perfect crystal, for its lattice, in the DFT code (1 atoms): 5 s on 16 vCPUs (AMD EPYC).", "PBEsol single point, with a search for lower electronic states, in the DFT code, 4 runs (108 to 112 atoms): 139 to 909 s each on 8 vCPUs (AMD EPYC, AMD EPYC 9755).", "RPBE stresses of the perfect crystal, for its lattice, in the DFT code (1 atoms): 5 s on 16 vCPUs (AMD EPYC).", "RPBE single point, with a search for lower electronic states, in the DFT code, 4 runs (108 to 112 atoms): 145 to 663 s each on 8 vCPUs (AMD EPYC).", "r²SCAN relaxation (112 atoms): 18 s on one H200.", "r²SCAN relaxation, 4 runs (112 to 113 atoms): 21 to 26 s each on one H100.", "r²SCAN single point, with a search for lower electronic states, in the DFT code (112 atoms): 77 s on one H200.", "r²SCAN single point, with a search for lower electronic states, in the DFT code, 3 runs (112 to 113 atoms): 85 to 94 s each on one H100.", "PBEsol single point, with a search for lower electronic states, in the DFT code, 3 runs (112 to 113 atoms): 27 to 33 s each on one H100.", "PBEsol single point, with a search for lower electronic states, in the DFT code (112 atoms): 934 s on 16 vCPUs (Intel Xeon).", "RPBE single point, with a search for lower electronic states, in the DFT code, 3 runs (112 to 113 atoms): 28 to 32 s each on one H100.", "RPBE single point, with a search for lower electronic states, in the DFT code (112 atoms): 722 s on 16 vCPUs (Intel Xeon 6975P-C)."]}